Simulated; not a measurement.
{"formula": "TlPaOS2", "space_group": "P4/mmm", "property": "spin–orbit splittings at the band edges", "method": {"name": "r²SCAN with spin–orbit coupling", "program": "dft", "known_error": "In our tests on 11 semiconductors with no atom heavier than tellurium, r²SCAN's split-off energies were typically 5% under the measured ones (in Carrier and Wei, arXiv:cond-mat/0403409), while its gaps are usually too narrow, and its spin splittings have had only one test against measurement (Sakano et al., arXiv:1205.3005)."}, "notes": ["The bands, and so the gap, were made self-consistent with spin–orbit coupling, with no atom moved.", "The crystal has an inversion, which with time reversal keeps every level twofold, so no band's spins are split.", "The remaining notes are on the crystal's structure and ground state.", "Few compounds of Pa have been made, so a missing competing phase is likelier than usual.", "The gap in r²SCAN is typically 20 to 30% too narrow, by our tests.", "With spin–orbit coupling a gap in r²SCAN is usually too narrow, so it needn't be nearer the real one than the gap without."], "values": {"r²SCAN_gap_without_the_coupling_eV": 1.62, "r²SCAN_gap_with_the_coupling_eV": 1.34, "valence_top_at": "A", "conduction_bottom_at": "M", "valence_spin_splitting_meV": 0, "valence_spin_splitting_coefficient_α_eV_Å": 0, "conduction_spin_splitting_meV": 0, "conduction_spin_splitting_coefficient_α_eV_Å": 0}, "structure": {"cell": {"a": 5.363, "c": 4.183}, "sites": [["Tl", "1a", 0, 0, 0], ["Pa", "1d", 0.5, 0.5, 0.5], ["O", "1c", 0.5, 0.5, 0], ["S", "2e", 0, 0.5, 0.5]], "relaxed_in": "r²SCAN", "starting_structure": "a calculated one from the Alexandria database"}, "ground_state": {"method": "r²SCAN", "program": "dft", "energy_above_hull_meV_per_atom": 0, "magnetic_order": "none"}, "notes_on_the_results": {"notes": ["Without the coupling, neither edge is a threefold level that lies clear of the other bands, so no split-off energy is given."]}, "run_times": {"this_property": ["r²SCAN+SOC single point with band energies (5 atoms, 72 k-points, with a search for the band edges over many further k-points): 7 s on 16 vCPUs (Intel Xeon)."]}}